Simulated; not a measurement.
{"formula": "Pd3Zn", "space_group": "Pmmn", "property": "optical response and colour of a metal", "method": {"name": "r²SCAN", "program": "dft", "known_error": "In our tests on 21 metals, its reflectance near 633 nm missed the measured one by 4 percentage points in the median, but by 19 to 28 in copper, TiN and AuAl₂, and in an earlier test by 38 in VN."}, "notes": ["The spectrum is that of independent particles, without local fields or spin–orbit coupling. The free electrons' damping isn't calculated, but taken as 0.1 eV. The transitions between bands are smeared by 0.1 eV, and their lifetimes, which would smooth peaks and dips, are left out.", "A reflectance is a flat surface's at normal incidence, and the colour is that of its mirror reflection in daylight. They and ε are means over polarisations. The film is free-standing and has that mean ε, and the sunlight is AM1.5G. The sphere is far smaller than the wavelength, and a value for a range is a mean over photon energy.", "The lowest plasmon is taken as the first energy at which ε₁ rises through zero with an ε₂ under 2, or under 5 if that zero is sharp."], "structure": {"origin_choice": 2, "cell": {"a": 4.493, "b": 5.516, "c": 4.702}, "sites": [["Pd", "2a", 0.25, 0.25, 0.1643], ["Pd", "4e", 0.25, 0.5024, 0.6704], ["Zn", "2b", 0.25, 0.75, 0.1696]], "relaxed_in": "r²SCAN", "starting_structure": "a calculated one from the Open Quantum Materials Database"}, "values": {"unscreened_plasma_energy_of_free_electrons_eV": 3.98, "least_unscreened_plasma_energy_over_polarisations_eV": 3.07, "polarisation_of_plasmon_and_onset": "along b", "lowest_plasmon_eV": null, "interband_onset_eV": null, "reflectance_percent": {"450 nm": 55, "550 nm": 60, "633 nm": 62, "650 nm": 62}, "permittivity_at_633_nm": {"ε1": -7.2, "ε2": 21}, "interband_ε2": {"0.5 eV": 75, "0.75 eV": 50, "1 eV": 38, "1.25 eV": 33, "1.5 eV": 29, "2 eV": 20, "3 eV": 11, "5 eV": 5.6}, "plasmonic_quality_−ε1/ε2_at_633_nm": 0.34, "colour_CIELAB": {"L*": 82, "a*": 0, "b*": 5, "C*": 5}, "sunlight_absorbed_by_an_opaque_piece_percent": 37, "daylight_through_a_10_nm_film_percent": 24, "width_of_hyperbolic_range_eV": 0.0, "absorption_of_a_small_sphere_in_water_um2_per_um3": {"400 to 700 nm": 18, "700 to 1350 nm": 4.5}, "mean_interband_ε2_from_800_to_2500_nm": 43}, "ground_state": {"method": "r²SCAN", "program": "dft", "energy_above_hull_meV_per_atom": 31, "magnetic_order": "none"}, "notes_on_the_results": {"notes": ["The free electrons' plasma energy is 3.98 eV (4.1 along a, 4.6 along b and 3.1 along c). The plasmon is given for light polarised along b, where the crystal conducts best. That polarisation's ε₁ first rises through zero at 7.33 eV, but with an ε₂ of 2.8 that is too damped to count as a plasmon. With such a loss a zero counts only if its width is under a fifth of its energy, and this one's width is 4.62 eV. That polarisation has no plasmon up to 24 eV.", "For light polarised along b, the ε₂ of the transitions between bands is already over 1 at 0.3 eV, the lowest energy that is looked at, so no onset is given.", "The absorption of a small sphere of it in water has no strong, clear peak between 0.5 and 5 eV, but rises to 91 μm² per μm³ by 5 eV. The sphere's plasmon needs ε₁ near −3.5 and a small ε₂.", "From 0.82 eV to 1.46 eV, ε₁ is negative for one polarisation and positive for another, and that is the widest of several such stretches. But to count as hyperbolic it has to be larger in size than ε₂ in both, and no such range is 0.05 eV wide. Within that stretch it comes nearest at 1.00 eV, where ε is −16 + 41i along a, −21 + 37i along b and 3.8 + 42i along c.", "The remaining notes are on the crystal's structure and ground state.", "Another structure of this formula, one from the Materials Project in space group I4/mmm, lies 7 meV per atom below the crystal."]}, "run_times": {"this_property": ["r²SCAN single point with independent-particle optics (8 atoms, 504 k-points, 252-point k-mesh for the optics, 135 bands, k·p interpolation between the k-points): 2.8 min on 4 vCPUs (Intel Xeon)."]}}